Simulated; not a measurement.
{"material": "amorphous Be₀.₅Si₀.₅O₁.₀₉N₀.₂₇ on monolayer MoS₂", "family": "amorphous insulators on monolayer channels", "design": {"channel": "MoS2", "host": "Be", "guest": "Si", "share": 0.5, "nitrogen": 0.2}, "what": "one periodic stack of amorphous Be₀.₅Si₀.₅O₁.₀₉N₀.₂₇ and monolayer MoS₂, with two interfaces", "formula": "Be31Mo12H8N18O70S24Si31", "method": "A stack is periodic, with one perfect trigonal prismatic sheet of 12 formula units between the two faces of a film of the insulator. The film was melted and quenched alone by the learned potential PET-MAD, with every mass set to 25 u, and four hydrogens on each face, which extra anions balance (two H₂O in an oxide). Restraints kept it within 21 Å, the anions apart, and each hydrogen on an anion near its face. That potential, with D3's dispersion, laid the sheet on the film and set the stack's height. Then r²SCAN+rVV10 relaxed its atoms for up to about eight steps at Γ, and r²SCAN at one other k-point lined up the sheet and the film's middle by the potentials at their atoms. The insulator's edges are medians over 6 cells of the glass alone, which PET-MAD quenched and r²SCAN relaxed. They are from PBE0 with 1/ε∞ of exact exchange, in one snapshot of PET-MAD's zero-point and 300 K vibrations. The sheet is cut from the 2H crystal, as r²SCAN+rVV10 relaxes that. Its edges are the free sheet's in HSE06, each moved as spin–orbit coupling moves r²SCAN's. The code is our DFT code, but for the crystal, the spin–orbit shifts and the glass's ε∞, which are VASP's.", "check_against_measurements": {"summary": "This method failed its check, against 20 barriers for holes by photoemission on MoS₂ and WS₂ of one or more layers. A change of insulator was 1.31 eV off (root mean square), where 0.5 was allowed and predicting no change gives 1.28. The values were 1.0 eV off, and the worst, one each of TiO₂ and ZnO, 2.5 eV. Three changes of channel on silica were 0.95 eV off, against 0.57. Six conduction edges by internal photoemission were from 0.4 eV too low to 1.4 eV too high. These figures are from before hydrogen was tethered to the anions in the melt. The channel's gap, which the barrier for electrons subtracts, is unchecked, as are the density, the permittivity and the bonds.", "properties": {}}, "caveats": ["The barriers rest on the dipoles of the film's faces, which the potential and the assumed amount of hydrogen set, and the standard errors leave that out. The potential feels no long-range field, and nothing keeps a film unpolarised. So a stack's barriers are for the film's middle, between faces whose own can differ by 2 eV. An insulator that is grown on a sheet may meet it quite differently, and its screening of the sheet's gap isn't included.", "A stack has a gap if r²SCAN gives it over 0.3 eV at its one k-point. The others are averaged in, and the mean is unsound if they are the majority.", "By our own rule, a cell is partly crystallised if its cations' strongest Bragg peak is over half a perfect crystal's. Glassy ones have 0.15 to 0.4 of it, and some lie between.", "The hybrid's gaps of these glasses can miss those of real films by about 2 eV either way. Silica's is 9.9 eV against a measured 8.9 (Afanas'ev and Stesmans, 2000).", "The quick quench leaves defects in some films, such as molecules of water, or silicon with under four anions."], "against_photoemission": "This very pair wasn't compared. In the check's SiO₂ on monolayer MoS₂, the insulator's conduction edge over the channel's valence edge is 1.41 eV above one group's measured value. In the check's SiO₂ on multilayer MoS₂, the insulator's conduction edge over the channel's valence edge is 0.97 eV above one group's measured value. Nitrogen moves the valence edge, and this design may miss by another amount.", "this_stack": {"electron_barrier_ev": 1.774, "hole_barrier_ev": 3.532, "r2scan_gap_at_one_k_point_ev": 0.008}, "mean_of_all_stacks": {"electron_barrier_ev": 2.766, "hole_barrier_ev": 2.542, "percent_with_a_gap": 87.5}, "partly_crystallised": false, "strongest_bragg_peak_of_the_cations": 0.242, "closest_pair_across_without_hydrogen": {"atoms": "S–O", "angstrom": 3.12}, "hydrogens_on_no_anion": 0, "oxygens_with_two_or_more_hydrogens": 0, "silicons_with_under_four_anions": 2, "quench_ps": 15.0, "structure_from_learned_potential": {"lattice_angstrom": [[11.0, 0.0, 0.0], [-5.5, 9.526, 0.0], [0.0, 0.0, 28.683]], "sites_fractional": [["Mo", 0.1698, 0.668, 0.0501], ["S", 0.8369, 0.335, 0.9963], ["S", 0.8363, 0.3355, 0.1048], ["Mo", 0.3363, 0.0016, 0.0499], ["S", 0.0031, 0.6683, 0.996], ["S", 0.0034, 0.6679, 0.1045], ["Mo", 0.1713, 0.1686, 0.0506], ["S", 0.8368, 0.8332, 0.9972], ["S", 0.8372, 0.8343, 0.1052], ["Mo", 0.3364, 0.5011, 0.0503], ["S", 0.0045, 0.1698, 0.9972], ["S", 0.0044, 0.1694, 0.1049], ["Mo", 0.5036, 0.8349, 0.0501], ["S", 0.1696, 0.5011, 0.9963], ["S", 0.1706, 0.5026, 0.1046], ["Mo", 0.503, 0.3348, 0.0502], ["S", 0.1691, 0.0016, 0.9961], ["S", 0.1708, 0.0019, 0.1046], ["Mo", 0.6702, 0.6673, 0.0508], ["S", 0.3366, 0.3349, 0.9962], ["S", 0.3374, 0.3356, 0.1047], ["Mo", 0.8371, 0.0012, 0.0511], ["S", 0.5042, 0.6677, 0.9963], ["S", 0.5031, 0.6684, 0.1045], ["Mo", 0.6704, 0.169, 0.0505], ["S", 0.3367, 0.8348, 0.9957], ["S", 0.3372, 0.8354, 0.1037], ["Mo", 0.8366, 0.5012, 0.0503], ["S", 0.5038, 0.1686, 0.9959], ["S", 0.5028, 0.1682, 0.1043], ["Mo", 0.004, 0.8347, 0.0506], ["S", 0.6702, 0.5015, 0.9961], ["S", 0.6698, 0.5007, 0.1046], ["Mo", 0.0032, 0.3359, 0.0508], ["S", 0.6715, 0.0029, 0.9965], ["S", 0.6694, 0.002, 0.1049], ["Si", 0.4408, 0.7214, 0.5146], ["Si", 0.7341, 0.1381, 0.5068], ["O", 0.565, 0.5603, 0.6218], ["Be", 0.4627, 0.8561, 0.6649], ["O", 0.5819, 0.8381, 0.892], ["N", 0.2952, 0.2753, 0.6369], ["Si", 0.7416, 0.4685, 0.4158], ["Be", 0.382, 0.9991, 0.3622], ["O", 0.2633, 0.8736, 0.8677], ["O", 0.0811, 0.1, 0.6984], ["O", 0.2614, 0.5338, 0.6347], ["O", 0.7649, 0.5033, 0.6487], ["O", 0.1385, 0.0735, 0.461], ["Be", 0.208, 0.1952, 0.5007], ["Si", 0.1876, 0.6369, 0.636], ["Be", 0.3854, 0.2632, 0.589], ["O", 0.2947, 0.0455, 0.7028], ["N", 0.2998, 0.796, 0.6595], ["Si", 0.1325, 0.8194, 0.8312], ["N", 0.6074, 0.9931, 0.6948], ["O", 0.7353, 0.8067, 0.5797], ["O", 0.2439, 0.7219, 0.4136], ["Si", 0.8413, 0.978, 0.5745], ["N", 0.7925, 0.0257, 0.5229], ["O", 0.1585, 0.883, 0.5408], ["Be", 0.2722, 0.5889, 0.2988], ["N", 0.0635, 0.4429, 0.4333], ["O", 0.8705, 0.9896, 0.907], ["O", 0.933, 0.057, 0.3032], ["Be", 0.6358, 0.4727, 0.6215], ["Be", 0.443, 0.5792, 0.3511], ["O", 0.9248, 0.5252, 0.2849], ["Be", 0.0137, 0.9155, 0.4562], ["O", 0.03, 0.546, 0.6586], ["Si", 0.737, 0.9574, 0.8741], ["O", 0.0424, 0.2524, 0.3716], ["Be", 0.9415, 0.9541, 0.7168], ["O", 0.5327, 0.9429, 0.2828], ["N", 0.7975, 0.29, 0.691], ["N", 0.2257, 0.8237, 0.204], ["O", 0.3645, 0.3391, 0.4813], ["Si", 0.8435, 0.2885, 0.7464], ["Be", 0.8055, 0.9153, 0.3138], ["O", 0.1327, 0.504, 0.3326], ["O", 0.5438, 0.3809, 0.8388], ["Si", 0.2043, 0.7651, 0.5378], ["Si", 0.5929, 0.1526, 0.4214], ["O", 0.4749, 0.1794, 0.4479], ["O", 0.8728, 0.8493, 0.4828], ["O", 0.8167, 0.4296, 0.858], ["O", 0.0449, 0.2856, 0.6552], ["Be", 0.3466, 0.3248, 0.3454], ["O", 0.0449, 0.6504, 0.8311], ["N", 0.3253, 0.588, 0.4764], ["N", 0.8156, 0.0549, 0.6219], ["O", 0.029, 0.3837, 0.8359], ["O", 0.2343, 0.9114, 0.3605], ["Si", 0.8601, 0.431, 0.6502], ["O", 0.5348, 0.6908, 0.396], ["N", 0.1839, 0.9838, 0.6279], ["Be", 0.6642, 0.1523, 0.8327], ["Si", 0.1847, 0.6065, 0.4541], ["O", 0.7943, 0.8966, 0.7], ["N", 0.3056, 0.9149, 0.2229], ["Be", 0.0524, 0.5165, 0.289], ["Si", 0.1478, 0.0031, 0.5722], ["O", 0.754, 0.9432, 0.4286], ["Si", 0.714, 0.9455, 0.6645], ["O", 0.5844, 0.4443, 0.4268], ["O", 0.4443, 0.9775, 0.7621], ["O", 0.2277, 0.3729, 0.7116], ["O", 0.4841, 0.4658, 0.3369], ["O", 0.2939, 0.1703, 0.8704], ["O", 0.5611, 0.1322, 0.6314], ["O", 0.1139, 0.6698, 0.4915], ["Be", 0.8843, 0.3976, 0.4522], ["Si", 0.0685, 0.152, 0.3338], ["O", 0.1378, 0.2996, 0.5013], ["Be", 0.2628, 0.9176, 0.6575], ["O", 0.0882, 0.0418, 0.3682], ["O", 0.3684, 0.8191, 0.5229], ["Si", 0.9556, 0.4763, 0.8258], ["O", 0.3676, 0.1638, 0.7841], ["O", 0.2211, 0.2588, 0.3126], ["O", 0.8746, 0.2822, 0.4887], ["O", 0.5171, 0.1381, 0.8517], ["Si", 0.9484, 0.954, 0.8124], ["O", 0.5903, 0.7809, 0.4895], ["Be", 0.6377, 0.5241, 0.3315], ["O", 0.0469, 0.1252, 0.8276], ["Be", 0.1699, 0.8036, 0.4015], ["O", 0.6971, 0.8164, 0.2713], ["N", 0.9615, 0.2294, 0.7546], ["Si", 0.3245, 0.0183, 0.7572], ["N", 0.0229, 0.8014, 0.4179], ["O", 0.3287, 0.2477, 0.3952], ["Be", 0.183, 0.1184, 0.411], ["Si", 0.5811, 0.6993, 0.6014], ["Be", 0.9768, 0.6775, 0.4572], ["N", 0.5362, 0.0738, 0.3697], ["Si", 0.6466, 0.803, 0.7805], ["Si", 0.2188, 0.1153, 0.6652], ["O", 0.1809, 0.5706, 0.2554], ["O", 0.7326, 0.31, 0.4118], ["O", 0.7943, 0.8097, 0.3604], ["Be", 0.5544, 0.8109, 0.2944], ["Be", 0.282, 0.4198, 0.4886], ["Si", 0.6802, 0.8368, 0.387], ["O", 0.6968, 0.1663, 0.7769], ["Be", 0.6507, 0.1512, 0.6731], ["O", 0.9991, 0.0002, 0.5684], ["O", 0.4253, 0.6657, 0.3098], ["N", 0.7772, 0.5547, 0.3633], ["O", 0.7269, 0.5947, 0.2836], ["O", 0.9701, 0.9105, 0.7623], ["O", 0.7309, 0.0963, 0.8628], ["O", 0.6378, 0.0763, 0.4599], ["Be", 0.1435, 0.0888, 0.8586], ["N", 0.8292, 0.3275, 0.6018], ["Si", 0.4409, 0.3046, 0.4394], ["Be", 0.0881, 0.9001, 0.3583], ["O", 0.4552, 0.6614, 0.564], ["O", 0.266, 0.1587, 0.5507], ["Si", 0.0649, 0.2447, 0.7105], ["Be", 0.6878, 0.4296, 0.8516], ["N", 0.856, 0.5269, 0.4585], ["Be", 0.8845, 0.2269, 0.6279], ["O", 0.9808, 0.7749, 0.3249], ["O", 0.0503, 0.9111, 0.8471], ["O", 0.1919, 0.8833, 0.7804], ["Be", 0.8837, 0.7373, 0.3784], ["Si", 0.7574, 0.8962, 0.4827], ["Be", 0.3999, 0.6052, 0.4244], ["Be", 0.0262, 0.3192, 0.4782], ["O", 0.5671, 0.8028, 0.6422], ["O", 0.8951, 0.4385, 0.7723], ["O", 0.6332, 0.1633, 0.5411], ["O", 0.6578, 0.9157, 0.3422], ["Si", 0.6503, 0.2429, 0.5905], ["Si", 0.2316, 0.3843, 0.6536], ["Si", 0.8711, 0.6137, 0.3119], ["Si", 0.4242, 0.2196, 0.8367], ["Be", 0.5893, 0.0085, 0.3325], ["O", 0.5561, 0.3302, 0.5883], ["Si", 0.1282, 0.4197, 0.3809], ["O", 0.3014, 0.4911, 0.3878], ["O", 0.1608, 0.6597, 0.5808], ["N", 0.7781, 0.8937, 0.8242], ["Si", 0.5973, 0.9913, 0.7546], ["Be", 0.0178, 0.2543, 0.8108], ["H", 0.7183, 0.6759, 0.2724], ["H", 0.473, 0.9556, 0.2615], ["H", 0.1936, 0.6003, 0.2236], ["H", 0.7246, 0.8601, 0.2411], ["H", 0.8927, 0.0512, 0.9338], ["H", 0.2564, 0.8131, 0.8931], ["H", 0.4598, 0.0492, 0.8679], ["H", 0.5729, 0.7767, 0.9176]]}, "structure_after_r2scan": {"lattice_angstrom": [[11.0, 0.0, 0.0], [-5.5, 9.526, 0.0], [0.0, 0.0, 28.683]], "sites_fractional": [["Mo", 0.1642, 0.6745, 0.0852], ["S", 0.8307, 0.3397, 0.0311], ["S", 0.831, 0.34, 0.1398], ["Mo", 0.3302, 0.0064, 0.0853], ["S", 0.9975, 0.6734, 0.0311], ["S", 0.9976, 0.6729, 0.1395], ["Mo", 0.1649, 0.1735, 0.085], ["S", 0.8311, 0.8397, 0.0316], ["S", 0.8311, 0.8401, 0.1399], ["Mo", 0.3336, 0.5073, 0.0853], ["S", 0.9971, 0.1731, 0.0311], ["S", 0.9984, 0.1735, 0.1394], ["Mo", 0.4987, 0.8396, 0.0852], ["S", 0.1647, 0.5065, 0.0315], ["S", 0.1652, 0.5074, 0.1389], ["Mo", 0.4975, 0.3402, 0.0855], ["S", 0.1643, 0.0064, 0.0309], ["S", 0.1645, 0.0078, 0.1391], ["Mo", 0.6634, 0.6727, 0.0857], ["S", 0.3319, 0.3403, 0.031], ["S", 0.3309, 0.3396, 0.1395], ["Mo", 0.8309, 0.0071, 0.0855], ["S", 0.4987, 0.6735, 0.031], ["S", 0.4981, 0.6738, 0.14], ["Mo", 0.6656, 0.1735, 0.0855], ["S", 0.3317, 0.8403, 0.0311], ["S", 0.3321, 0.8402, 0.1393], ["Mo", 0.8314, 0.5061, 0.0854], ["S", 0.4982, 0.1734, 0.0314], ["S", 0.4977, 0.1728, 0.1396], ["Mo", 0.9989, 0.8403, 0.0855], ["S", 0.6645, 0.5066, 0.0314], ["S", 0.6647, 0.5063, 0.1397], ["Mo", 0.9958, 0.339, 0.0854], ["S", 0.6649, 0.0069, 0.0312], ["S", 0.6642, 0.0061, 0.1398], ["Si", 0.4442, 0.72, 0.5058], ["Si", 0.7377, 0.1391, 0.4972], ["O", 0.5681, 0.5548, 0.611], ["Be", 0.4642, 0.8455, 0.6594], ["O", 0.5941, 0.9308, 0.8929], ["N", 0.296, 0.2688, 0.6315], ["Si", 0.7464, 0.4689, 0.4056], ["Be", 0.3893, 0.0079, 0.35], ["O", 0.2416, 0.8433, 0.857], ["O", 0.0849, 0.0891, 0.6949], ["O", 0.2597, 0.5239, 0.6283], ["O", 0.7608, 0.4921, 0.6429], ["O", 0.1431, 0.0743, 0.4518], ["Be", 0.2104, 0.1932, 0.4924], ["Si", 0.1894, 0.6305, 0.6283], ["Be", 0.383, 0.2566, 0.5831], ["O", 0.2964, 0.0379, 0.6959], ["N", 0.3012, 0.7891, 0.6521], ["Si", 0.1127, 0.8053, 0.8218], ["N", 0.6112, 0.9806, 0.6891], ["O", 0.7333, 0.8056, 0.5695], ["O", 0.2488, 0.7253, 0.4058], ["Si", 0.8401, 0.9777, 0.5665], ["N", 0.7968, 0.0271, 0.5135], ["O", 0.1604, 0.8797, 0.5337], ["Be", 0.2796, 0.5902, 0.2873], ["N", 0.0691, 0.4441, 0.4238], ["O", 0.8697, 0.0151, 0.912], ["O", 0.9396, 0.0587, 0.2932], ["Be", 0.6343, 0.4635, 0.6141], ["Be", 0.4493, 0.5819, 0.341], ["O", 0.9314, 0.5233, 0.277], ["Be", 0.0175, 0.9167, 0.4471], ["O", 0.0291, 0.5393, 0.649], ["Si", 0.7552, 0.9989, 0.8728], ["O", 0.0485, 0.2549, 0.3619], ["Be", 0.9349, 0.9393, 0.711], ["O", 0.5338, 0.9384, 0.2718], ["N", 0.8046, 0.2725, 0.6774], ["N", 0.1846, 0.8725, 0.235], ["O", 0.3703, 0.3372, 0.4727], ["Si", 0.8451, 0.2767, 0.7342], ["Be", 0.8094, 0.9176, 0.3019], ["O", 0.1409, 0.5067, 0.3227], ["O", 0.5272, 0.3667, 0.8337], ["Si", 0.2079, 0.7626, 0.5302], ["Si", 0.5996, 0.1531, 0.4102], ["O", 0.4798, 0.1782, 0.4365], ["O", 0.8763, 0.8492, 0.4737], ["O", 0.7863, 0.3846, 0.8334], ["O", 0.0462, 0.2735, 0.6506], ["Be", 0.353, 0.327, 0.3357], ["O", 0.0074, 0.6358, 0.8198], ["N", 0.3305, 0.5881, 0.467], ["N", 0.8072, 0.051, 0.6131], ["O", 0.0284, 0.3876, 0.8248], ["O", 0.2414, 0.9186, 0.3539], ["Si", 0.8599, 0.4246, 0.6404], ["O", 0.5405, 0.694, 0.386], ["N", 0.1877, 0.9814, 0.6205], ["Be", 0.7037, 0.202, 0.8255], ["Si", 0.1892, 0.6072, 0.4455], ["O", 0.8075, 0.8809, 0.6819], ["N", 0.277, 0.9645, 0.2493], ["Be", 0.0608, 0.5166, 0.2781], ["Si", 0.1471, 0.9993, 0.5652], ["O", 0.7595, 0.9436, 0.4191], ["Si", 0.7164, 0.9346, 0.6563], ["O", 0.5893, 0.4441, 0.4173], ["O", 0.4397, 0.9636, 0.7536], ["O", 0.2288, 0.3648, 0.7067], ["O", 0.4905, 0.4679, 0.3277], ["O", 0.2879, 0.1431, 0.8653], ["O", 0.5614, 0.1196, 0.622], ["O", 0.1181, 0.6671, 0.4838], ["Be", 0.8895, 0.3986, 0.4422], ["Si", 0.0739, 0.1537, 0.324], ["O", 0.1427, 0.2998, 0.4915], ["Be", 0.2654, 0.9124, 0.6501], ["O", 0.0922, 0.0436, 0.3592], ["O", 0.372, 0.8178, 0.5145], ["Si", 0.9481, 0.4678, 0.8095], ["O", 0.3658, 0.1477, 0.7793], ["O", 0.2272, 0.26, 0.3033], ["O", 0.8789, 0.2839, 0.4794], ["O", 0.5346, 0.1396, 0.8451], ["Si", 0.9292, 0.9451, 0.8106], ["O", 0.5939, 0.7822, 0.4804], ["Be", 0.6437, 0.5273, 0.3214], ["O", 0.0377, 0.116, 0.8248], ["Be", 0.1774, 0.8093, 0.3937], ["O", 0.7039, 0.8196, 0.2598], ["N", 0.955, 0.2125, 0.7481], ["Si", 0.3208, 0.005, 0.7507], ["N", 0.0275, 0.8036, 0.4089], ["O", 0.3329, 0.2504, 0.3861], ["Be", 0.1871, 0.1209, 0.4017], ["Si", 0.5821, 0.6947, 0.5924], ["Be", 0.9787, 0.6793, 0.4477], ["N", 0.5447, 0.077, 0.3581], ["Si", 0.6171, 0.801, 0.7911], ["Si", 0.2198, 0.1083, 0.6596], ["O", 0.1892, 0.5771, 0.2451], ["O", 0.7395, 0.3113, 0.4015], ["O", 0.7992, 0.81, 0.3503], ["Be", 0.5586, 0.8078, 0.2801], ["Be", 0.2885, 0.4197, 0.4797], ["Si", 0.6869, 0.84, 0.3766], ["O", 0.6969, 0.1703, 0.7656], ["Be", 0.6491, 0.1331, 0.6638], ["O", 0.9977, 0.9958, 0.5612], ["O", 0.4326, 0.6662, 0.2993], ["N", 0.7816, 0.5555, 0.3536], ["O", 0.7346, 0.5945, 0.2742], ["O", 0.9403, 0.8998, 0.7597], ["O", 0.7889, 0.1443, 0.8482], ["O", 0.6443, 0.0782, 0.4495], ["Be", 0.1384, 0.077, 0.8521], ["N", 0.827, 0.3238, 0.5917], ["Si", 0.4461, 0.3043, 0.43], ["Be", 0.0933, 0.9024, 0.3498], ["O", 0.4559, 0.6564, 0.5548], ["O", 0.264, 0.1556, 0.5431], ["Si", 0.0673, 0.2333, 0.7064], ["Be", 0.6746, 0.4202, 0.8357], ["N", 0.8614, 0.5277, 0.4481], ["Be", 0.8756, 0.221, 0.6246], ["O", 0.987, 0.7746, 0.3171], ["O", 0.0377, 0.8993, 0.841], ["O", 0.1793, 0.8727, 0.7717], ["Be", 0.8889, 0.7392, 0.3684], ["Si", 0.7615, 0.8971, 0.4735], ["Be", 0.4065, 0.607, 0.4148], ["Be", 0.0303, 0.3186, 0.4684], ["O", 0.5658, 0.793, 0.634], ["O", 0.9066, 0.436, 0.7544], ["O", 0.6328, 0.16, 0.531], ["O", 0.6662, 0.9197, 0.3318], ["Si", 0.649, 0.2351, 0.5818], ["Si", 0.2295, 0.3749, 0.6486], ["Si", 0.8787, 0.6137, 0.3027], ["Si", 0.4212, 0.2003, 0.8325], ["Be", 0.5939, 0.007, 0.3206], ["O", 0.5533, 0.3205, 0.5814], ["Si", 0.1347, 0.4226, 0.3711], ["O", 0.3077, 0.4938, 0.3784], ["O", 0.1665, 0.6551, 0.5726], ["N", 0.7675, 0.8932, 0.8306], ["Si", 0.5998, 0.9873, 0.7508], ["Be", 0.9914, 0.2366, 0.8085], ["H", 0.7259, 0.6695, 0.2586], ["H", 0.4991, 0.9649, 0.2453], ["H", 0.1934, 0.5715, 0.2111], ["H", 0.7326, 0.8549, 0.2284], ["H", 0.8831, 0.0663, 0.9405], ["H", 0.2277, 0.7945, 0.8861], ["H", 0.5008, 0.0504, 0.8613], ["H", 0.5655, 0.8572, 0.9158]]}, "definitions": "The barrier for holes is the channel's valence edge less the insulator's, and that for electrons is the insulator's conduction edge less the channel's. By our own rule, the glass's valence edge passes over one filled level for every 20 anions, which in oxides usually puts it 0.2 to 0.7 eV under the highest, and with nitrogen can put it further. Its conduction edge passes over up to as many empty levels that are spread over fewer than ten atoms.", "run_times": ["r²SCAN and HSE06 on the channel in our DFT code, 2 runs (3 to 12 atoms): 8 to 30 s each on 16 vCPUs (AMD EPYC, Intel Xeon).", "melt, quench and vibrations of the glass with PET-MAD, 6 runs (132 atoms): 3,693 to 4,147 s each on 4 vCPUs (AMD EPYC).", "r²SCAN relaxation of the glass in our DFT code, 6 runs (132 atoms): 195 to 330 s each on 16 vCPUs (AMD EPYC, Intel Xeon).", "levels of the glass in our DFT code, once with HSE06 and twice with dielectric-dependent PBE0, 6 runs (132 atoms): 140 to 276 s each on 16 vCPUs (AMD EPYC, Intel Xeon).", "melt and quench of the film with PET-MAD, 16 runs (158 atoms): 1,900 to 3,773 s each on 4 vCPUs (AMD EPYC, Intel Xeon).", "relaxation of the sheet on the film with PET-MAD and D3, 16 runs (194 atoms): 597 to 996 s each on 4 vCPUs (AMD EPYC).", "r²SCAN+rVV10 relaxation of the stack in our DFT code, 16 runs (194 atoms): 61 to 322 s each on 16 vCPUs (AMD EPYC, Intel Xeon)."]}